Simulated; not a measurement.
{"formula": "BiRhSbO6", "space_group": "P-31c", "property": "magnetic ground state among collinear orders", "method": {"name": "r²SCAN", "program": "dft", "known_error": "On oxides and halides that come out as metals without a U in our tests, it told rightly whether a magnet has a net moment or is an antiferromagnet in 25 of 44, and gave moments to 32 of 38 that have no magnetic order. Its competing phases and elements may have used one too. Put on one zero, their energies agreed within 0.13 meV per atom in nine of ten, but about one magnetic run in fifty ended in another state."}, "notes": ["The moments are spins alone, and a site's is that within a sphere whose radius is about 0.4 of its atom's shortest bond. That holds only a third to three quarters of a 4d or 5d ion's spin.", "The values with spin–orbit coupling rest on a further run, with no atom moved and the spins started along c. All the others leave it out.", "Without a U, r²SCAN can turn an insulating oxide or halide with moments into a metal.", "The magnetic orders were compared without spin–orbit coupling, which is strong on Rh, and can change which is lowest.", "r²SCAN can give a metal moments that are too large, or that the real one lacks, and can choose the wrong order."], "caution": "Some of these results are doubtful; see the notes after them.", "structure": {"cell": {"a": 5.246, "c": 9.858}, "sites": [["Bi", "2b", 0, 0, 0], ["Rh", "2c", "1/3", "2/3", 0.25], ["Sb", "2d", "2/3", "1/3", 0.25], ["O", "12i", 0.0007, 0.366, 0.1395]], "relaxed_in": "r²SCAN", "starting_structure": "a calculated one from the Alexandria database"}, "values": {"magnetic_order": "ferromagnetic", "kind_of_order_is_decided_in_this_method": true, "net_moment_μB_per_formula_unit": 0.95, "magnetisation_T": 0.094, "site_moments_μB": {"Rh": 0.43, "O": 0.07}, "spin_polarisation_at_fermi_level_percent": -78, "with_spin_orbit": {"sizes_of_spin_moments_μB": {"Rh": 0.34}, "net_spin_moment_μB_per_formula_unit": 0.76}, "without_it_on_the_same_k_points": {"sizes_of_spin_moments_μB": {"Rh": 0.44}, "net_spin_moment_μB_per_formula_unit": 0.97}, "list_of_orders": [{"order": "parallel spins", "energy_meV_per_magnetic_atom": 0}, {"order": "spins opposed in none of the Rh–Rh pairs at 5.25 Å and half at 5.79 Å", "energy_meV_per_magnetic_atom": 4.4}, {"order": "spins opposed in none of the Rh–Rh pairs at 5.25 Å and all at 5.79 Å", "energy_meV_per_magnetic_atom": 7.8}, {"order": "spins opposed in 2/3 of the Rh–Rh pairs at 5.25 Å and 2/3 at 5.79 Å (0.3 μB on Rh)", "energy_meV_per_magnetic_atom": 11.5}]}, "ground_state": {"method": "r²SCAN", "program": "dft", "energy_above_hull_meV_per_atom": 70}, "notes_on_the_results": {"notes": ["By their coarse meshes of k-points, the list's energies can be several meV off.", "The polarisation is averaged over about 0.1 eV, and is negative since it favours the minority spin.", "This is the lowest state found from nine collinear starts. The list's distances and energies, per Rh, are from rougher runs with fewer k-points, on the structure relaxed from parallel spins. With the full k-points, and relaxed only where that promised a gain, the best other state lies 4.3 meV per Rh higher. The list leaves out further states, from +13.0 up.", "It isn't a half-metal: the majority spin has a gap of 1.85 eV, but the Fermi level lies 0.06 eV below it."]}}